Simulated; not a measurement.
{"formula": "Sr2ZnIrO6", "space_group": "P-1", "property": "altermagnetism and spin splitting", "method": {"name": "r²SCAN", "program": "dft", "known_error": "Its classing of a given order agreed with a second analysis for all 137 antiferromagnets in our tests, so it is as sure as the calculated order and structure."}, "notes": ["The values leave out spin–orbit coupling.", "The remaining notes are on the crystal's structure and ground state.", "The magnetic orders were compared without spin–orbit coupling, which is strong on Ir, and can change which is lowest.", "r²SCAN can choose the wrong magnetic order, or give one to a crystal that really has none."], "caution": "The crystal's structure or ground state is in some doubt; see the notes after the results.", "structure": {"cell": {"a": 5.549, "b": 5.554, "c": 5.59, "alpha": 60.51, "beta": 60.4, "gamma": 89.93}, "sites": [["Sr", "2i", 0.2484, 0.7484, 0.5006], ["Zn", "1a", 0, 0, 0], ["Ir", "1e", 0.5, 0.5, 0], ["O", "2i", 0.2172, 0.3005, 0.9987], ["O", "2i", 0.2474, 0.2741, 0.481], ["O", "2i", 0.3113, 0.7948, 0.9765]], "relaxed_in": "r²SCAN", "starting_structure": "a calculated one from the Alexandria database"}, "values": {"is_altermagnet": false, "largest_spin_moment_within_a_sphere_μB": 1.14}, "ground_state": {"method": "r²SCAN", "program": "dft", "energy_above_hull_meV_per_atom": 0, "magnetic_order": "antiferromagnetic"}, "notes_on_the_results": {"notes": ["In the calculated order, spins are parallel out to 5.55 Å, and opposed in all of the Ir–Ir pairs at 5.60 Å and in all at 5.63 Å. The real crystal's pattern can be another.", "It isn't an altermagnet, since a translation takes one spin's atoms to the other's, which makes the two spins' bands the same at every k-point. None of the orders that were searched is one.", "The remaining notes are on the crystal's structure and ground state.", "The crystal's relaxation began in space group C2/m with 10 atoms in the primitive cell, and didn't keep that symmetry.", "Without a U, the gap in r²SCAN of a compound with moments on an open d shell can be several times too narrow."]}}